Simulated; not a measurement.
{"formula": "WO2Cl2", "space_group": "Pmc2_1", "property": "point defect", "of": {"defect": "Cl on O's site", "site": ["O", "2a", 0, 0.4925, 0.483]}, "method": {"name": "HSE06 supercell at one k-point, with the atoms held where r²SCAN+rVV10 left them after a search in PBEsol, and corrected for its size", "program": "VASP 6.6.1, with our DFT code for the band gap and the permittivities, and pydefect 0.10.1 for the correction"}, "notes": ["Charges from +1 to −3 were calculated, in a supercell of 50 atoms whose images lie 10.9 Å apart. There, at one mean-value k-point, away from Γ, VASP relaxed 19 defect structures with PBEsol, and then, with r²SCAN+rVV10, the best at each charge that the defect held. A relaxation stops, often at its first step in the second functional, once it is predicted to gain under 4 meV more in the first or 8 meV in the second, and that gain is counted. One that runs out of steps may have up to 50 meV left. The size correction (after Kumagai and Oba) uses a static permittivity of 3.9 to 8.9 by axis. Of two sites it is on the one that is lowest at a charge of +1, by 0.20 eV in PBEsol. Its other charges were started only there, and on another site its levels may differ.", "Only the nearest neighbours are listed, so longer bonds may be left out.", "In such a compound of W, HSE06's gap may be too wide as well as too narrow, and the levels' depths err with it.", "The remaining notes are on the crystal's structure and ground state.", "The gap in r²SCAN+rVV10 is typically 20 to 30% too narrow, by our tests."], "caution": "Some of these results are doubtful; see the notes after them.", "values": {"host_band_gap_eV": 3.2, "stable_charges": [1, 0], "further_charges_may_be_stable": true, "transition_levels": [{"charges": "+1/0", "above_valence_band_eV": 2.59, "below_conduction_band_eV": 0.61}]}, "structure": {"cell": {"a": 7.978, "b": 3.865, "c": 7.623}, "sites": [["W", "2a", 0, 0.0554, 0], ["O", "2a", 0, 0.0071, 0.2308], ["O", "2a", 0, 0.4925, 0.483], ["Cl", "4c", 0.2838, 0.0165, 0.4664]], "relaxed_in": "r²SCAN+rVV10", "starting_structure": "a calculated one from the Materials Project"}, "ground_state": {"method": "r²SCAN+rVV10", "program": "our DFT code", "energy_above_hull_meV_per_atom": 17, "magnetic_order": "none"}, "notes_on_the_results": {"notes": ["VASP then ran HSE06 on three of the defect's structures and on the perfect cell, with the atoms held. Those are the states that were stable in r²SCAN or might become so, and the hybrid hasn't tested any other charge. The valence-band top is the perfect cell's highest level, moved by r²SCAN's step from its k-point to the true top, and the gap of 3.2 eV is HSE06's by our DFT code. These values leave out spin–orbit coupling, which narrows the ground state's gap by 0.07 eV.", "As the Fermi level rises through the gap, the defect's charge goes from +1 to 0. (+1/0) lies 2.59 eV above the valence-band top and 0.61 eV below the conduction-band bottom. No negative state was found to be stable in the gap (but no starting structure put a second electron into the first one's distortion).", "Counting from the valence-band top, the study from r²SCAN+rVV10's energies, in the same gap, has (+1/0) at 2.31 eV. That study's energy at a charge of 0 isn't plain r²SCAN's, whose self-interaction tends to spread a carrier. The trapped electron's energy is taken from its orbital, as calculated in the same structure without that carrier.", "At a charge of +1, it has 2 W at 2.45 to 2.52 Å and 2 O at 2.89 Å, where O had 2 W at 1.75 to 2.12 Å and 2 O at 2.69 to 2.77 Å, and lies 1.2 Å off the site, and 2 Cl atoms have moved 0.8 to 0.9 Å away from the defect's site. At a charge of 0, with one unpaired electron and 68% of the atoms' spin on two W, it has 2 W at 2.45 to 2.50 Å and 2 O at 2.89 Å, where O had 2 W at 1.75 to 2.12 Å and 2 O at 2.69 to 2.77 Å, and lies 1.2 Å off the site, and 2 Cl atoms have moved 0.7 to 0.9 Å away from the defect's site.", "With self-interaction taken out, the study in r²SCAN traps an electron 0.89 eV from the conduction-band bottom, at a charge of 0. Methods can differ by half an eV or more on such a carrier, even on one structure.", "At a charge of −1 the extra electrons spread widely from each of the search's usual starting structures that settled in PBEsol, whose conduction band lies too low. So four distorted starting structures were relaxed again at a k-point where that band lies 0.17 eV higher. None gave a settled structure with those electrons localised in the gap. A DX centre isn't ruled out.", "The remaining notes are on the crystal's structure and ground state.", "The crystal lies 17 meV per atom above another structure of this formula, one from our own calculations in space group Cc."], "on_the_method": {"known_error": "This sort of defect wasn't checked systematically, but donors' levels deeper than 0.1 eV were 0.3 eV from measured ones on average, and anion vacancies' 0.5 eV."}}, "run_times": {"this_property": ["Our DFT code, r²SCAN single point, 2 runs (10 atoms): 11 s (40 k-points) and 18 s (160 k-points) on 4 vCPUs (AMD EPYC).", "Our DFT code, r²SCAN single point with band energies, 2 runs (10 atoms, 40 k-points): 12 s (bands at 20 k-points) and 24 s (bands at 69 k-points) on 4 vCPUs (AMD EPYC).", "Our DFT code, HSE06 single point with band energies (10 atoms, 54 k-points, bands at 4 k-points): 63 s on 16 vCPUs (AMD EPYC).", "Our DFT code, r²SCAN single point with band energies (10 atoms, 108 k-points, bands at 4 k-points): 10 s on 4 vCPUs (AMD EPYC).", "Our DFT code, r²SCAN DFPT Γ-point phonons, permittivity and Born charges with their ground state (10 atoms, 72 k-points, further k-points of its own for the field's response): 33 s on 16 vCPUs (AMD EPYC).", "pydefect, finite-size charge corrections, 26 runs: 2 to 3 s each on 4 vCPUs (AMD EPYC), summing to 65 s.", "Its runs, timed or not, include those on the perfect crystal, and the semilocal search for the defect's structures."]}}